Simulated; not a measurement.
{"formula": "MgZr3N4", "space_group": "I4/mmm", "property": "band gap", "method": {"name": "HSE06, without phonons or spin–orbit coupling", "program": "dft", "known_error": "In our tests HSE06 closed several narrow gaps, of up to 0.3 eV, and an optical one of 0.75 eV. A zero can also be false where the real crystal has a lower symmetry."}, "notes": ["The calculation keeps the crystal's symmetry, so it could miss a gap that needs orbitals or charges to order, or atoms to pair."], "caution": "The crystal's structure or ground state is in some doubt; see the notes after the results.", "values": {"band_gap_eV": 0.0}, "structure": {"cell": {"a": 4.53, "c": 9.102}, "sites": [["Mg", "2a", 0, 0, 0], ["Zr", "2b", 0, 0, 0.5], ["Zr", "4d", 0, 0.5, 0.25], ["N", "4c", 0, 0.5, 0], ["N", "4e", 0, 0, 0.2465]], "relaxed_in": "r²SCAN", "starting_structure": "a calculated one from the Alexandria database"}, "ground_state": {"method": "r²SCAN", "program": "dft", "energy_above_hull_meV_per_atom": 14, "band_gap_eV": 0.0, "magnetic_order": "none"}, "notes_on_the_results": {"notes": ["The remaining notes are on the crystal's structure and ground state.", "The crystal lies 14 meV per atom above another structure of this formula, one from our own calculations in space group Pm-3m."]}, "run_times": {"this_property": ["HSE06 single point with band energies (8 atoms, 147 k-points, bands at 4 k-points): 2.0 min on 16 vCPUs (AMD EPYC)."]}}